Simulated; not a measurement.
{"material": "amorphous SiO₂/largely crystalline HfO₂ with an oxide layer of 50% Al and 50% Be, at 3.6×10¹⁴ cations/cm²", "family": "thinner and thicker dipole layers between amorphous silica and largely crystalline hafnia", "design": {"dopant": "Be", "codopant": "Al", "share": 50, "cations": 4}, "added_cations_1e14_per_cm2": {"Al": 1.81, "Be": 1.81}, "method": "Learned potentials made this structure. NEP89 quenched the two films, and PET-MAD relaxed them, and then, with every mass set to 25 u, melted the middle of the stack at 5000 K, held it at 3200 K for 4.5 ps, cooled it to 1400 K in 9 ps and then to 100 K, and relaxed it. r²SCAN at 500 eV (PAW, Γ point, dipole correction) then relaxed it for up to 12 steps, towards 0.12 eV/Å. Atoms tagged 0 stayed where the potentials put them, and those tagged 2 moved as one body. The undoped stacks' and crystalline oxides' values were calculated beforehand in the DFT code, with the same PAW files. A threshold shift is the vacuum step of a blank, which is the same stack with a layer of HfO₂, less this stack's. The blank's layer has as many cations as this one. What HSE06 adds to the blank is taken from a blank with eight. No cell was tested for whether bonds still join the silica to the hafnia.", "check_against_measurements": "At this dose the method failed its check. With La, Al and Y, mean shifts from the blank were 0.165 V off, where predicting no shift gives 0.166, though the three came out in the measured order. From the stack with no layer, which wasn't the check's zero, they were 0.05 V off. The measured values were interpolated or scaled from other doses, and the other elements and quantities are unchecked at this one. Measured with Al alone, in other stacks: +40 mV for each 10¹⁴/cm² (Suarez-Segovia et al., IEEE Electron Device Letters), and +0.12 V for 0.56 nm of its oxide (Zheng et al., IEEE Transactions on Electron Devices, 2022). No measured shift was compared for Be.", "limits": "There is no silicon channel, gate metal or fixed charge, and the layer was put at the interface by hand. The potentials have no explicit long-range electrostatics. PET-MAD's energies favour large dipoles more than r²SCAN's do, so it probably exaggerates differences between layers. The slab's free faces can set its gap. The melt's height is fixed by an assumed volume for each oxide, which the added thickness mostly repeats.", "note": "This is one small glass. Its step scatters from glass to glass by 0.6 to 1.2 V, depending on the layer, so only the mean of many is a prediction. A state's shares are as the DFT code divides it among the atoms, and another division would give other shares.", "zero_of_the_shifts": "The blank only adds HfO₂ to HfO₂, which should shift nothing, yet its vacuum step lies 0.21 ± 0.05 V from that of the stack with no layer, for an unknown cause. So the zero of these shifts is unsure by about that much, and those from the blank were mostly more negative than the measured ones.", "threshold_shift_of_all_cells_V": {"mean": 0.135, "standard_error": 0.071, "cells": 126, "mean_from_the_stack_with_no_layer": 0.341}, "r2SCAN": {"vacuum_step_hafnia_less_silica_eV": -1.42, "slab_gap_eV": 4.337, "highest_filled_state_shares": {"Si": 0.0, "O": 0.95, "Hf": 0.05, "Al": 0.0, "Be": 0.0}, "lowest_empty_state_shares": {"Si": 0.0, "O": 0.4, "Hf": 0.6, "Al": 0.0, "Be": 0.0}, "threshold_shift_V": -0.181, "largest_force_left_eV_per_angstrom": 0.075, "dopants": {"Al": {"effective_coordination_number": 3.91, "oxygen_bond_angstrom": 1.763, "share_of_its_oxygens_on_Si": 0.5, "share_of_its_oxygens_on_Hf": 0.5}, "Be": {"effective_coordination_number": 2.79, "oxygen_bond_angstrom": 1.538, "share_of_its_oxygens_on_Si": 1.0, "share_of_its_oxygens_on_Hf": 0.17}}, "Si_O_Si_bridges": 41, "oxygens_on_one_Si": 14, "O_O_bonds": 0}, "structure_from_the_learned_potentials": {"cell_angstrom": [10.5, 10.5, 27.0], "elements": "Si Si O O Si O O Si O Si Si Si O O O O Si Si O O O O Si O O O O O Si O Si O O O O O Si O Si O Si O O O O O O O O O Si O Si Si Si Si O Si O O O O O Si Si O O O O O O Si O O O O O O Hf O O O O O Hf O O Hf O Hf O O Hf O O O Hf Hf O Hf Hf O O Hf O O O O Hf Hf O Hf Hf Hf O O O O Hf O O O O O O O Hf O Hf Hf O O Hf O O O O Hf Hf Hf O Hf O O O Al Be Be O O O Al O", "tags": "100111101110010111010010101001011010100111000111111010001110000100111010112212212112222221111121121222211212222121211112221111112122212121211122111111111", "positions_angstrom": [[2.556, 4.711, 12.682], [10.06, 7.42, 6.134], [2.42, 7.739, 7.273], [3.794, 8.215, 9.644], [4.343, 9.691, 15.802], [0.604, 3.349, 9.381], [5.997, 5.28, 10.015], [6.4, 3.985, 6.681], [6.862, 0.845, 10.826], [4.285, 0.136, 13.145], [7.87, 4.374, 12.204], [7.18, 6.887, 5.828], [9.618, 8.591, 7.186], [6.46, 7.432, 14.182], [2.889, 2.609, 8.197], [0.934, 9.491, 9.932], [1.075, 2.6, 10.783], [7.439, 4.903, 9.386], [6.654, 5.325, 5.738], [8.448, 6.143, 9.673], [2.307, 5.9, 5.477], [6.117, 7.909, 5.098], [4.947, 4.435, 11.005], [0.992, 3.598, 6.671], [3.973, 3.929, 9.85], [8.722, 7.001, 5.268], [10.331, 7.455, 10.984], [6.251, 1.048, 8.245], [8.091, 9.01, 7.551], [3.319, 1.315, 13.715], [3.432, 8.661, 8.123], [1.911, 1.266, 10.391], [5.75, 0.916, 13.134], [0.709, 1.144, 8.118], [6.598, 5.374, 12.539], [4.889, 4.062, 7.25], [8.947, 6.706, 11.139], [2.571, 5.163, 7.951], [4.986, 8.916, 5.722], [2.308, 8.111, 11.753], [1.612, 0.224, 9.126], [0.147, 9.49, 12.594], [0.806, 8.001, 5.23], [0.138, 6.085, 6.895], [6.625, 2.439, 6.1], [8.129, 3.112, 13.158], [8.655, 1.633, 9.105], [3.878, 5.284, 11.901], [10.043, 2.232, 11.364], [7.98, 3.786, 10.56], [3.829, 8.437, 11.249], [2.778, 10.134, 8.116], [0.821, 8.682, 11.352], [1.266, 2.675, 8.006], [3.678, 4.028, 8.317], [6.469, 0.862, 6.62], [5.091, 7.628, 11.9], [6.428, 7.051, 12.621], [5.572, 3.141, 11.73], [7.447, 4.266, 7.88], [7.717, 10.283, 6.564], [4.834, 8.659, 7.329], [3.55, 8.438, 5.036], [7.41, 0.653, 9.344], [1.484, 5.181, 6.726], [7.299, 7.582, 7.314], [1.87, 3.564, 11.749], [7.846, 9.578, 9.046], [0.024, 5.33, 16.678], [5.354, 0.035, 5.695], [4.038, 10.017, 11.671], [2.321, 7.546, 5.658], [5.743, 3.098, 14.954], [3.124, 2.411, 15.981], [3.693, 4.347, 21.913], [6.138, 7.841, 21.961], [7.81, 0.82, 18.289], [6.458, 6.089, 20.149], [7.575, 0.842, 20.428], [2.835, 10.1, 16.227], [3.737, 6.086, 19.952], [10.274, 0.348, 18.026], [2.553, 6.584, 15.95], [8.992, 9.589, 19.952], [7.576, 4.34, 20.435], [8.946, 7.842, 21.909], [3.692, 0.842, 21.904], [2.326, 7.838, 20.43], [6.133, 0.837, 21.954], [9.198, 6.206, 17.766], [5.334, 3.166, 17.704], [7.865, 5.913, 16.241], [8.73, 9.536, 17.822], [8.103, 4.259, 18.214], [8.94, 0.844, 21.905], [5.516, 0.351, 15.889], [0.918, 6.082, 15.053], [10.24, 6.089, 21.538], [8.555, 0.625, 13.88], [2.327, 4.341, 20.435], [4.991, 9.587, 21.532], [6.457, 2.592, 20.146], [1.212, 9.59, 20.15], [6.629, 4.163, 16.665], [7.946, 2.51, 16.204], [6.137, 4.336, 21.964], [10.15, 7.493, 14.692], [8.985, 2.595, 19.952], [4.989, 6.088, 21.54], [2.323, 0.841, 20.433], [3.736, 2.597, 19.954], [9.675, 9.348, 14.36], [7.578, 7.839, 20.434], [3.471, 2.67, 17.903], [1.208, 6.089, 20.143], [0.347, 2.443, 16.673], [5.386, 5.866, 16.883], [7.64, 7.774, 18.184], [9.232, 2.256, 17.807], [8.944, 4.347, 21.91], [3.74, 9.587, 19.948], [1.206, 2.59, 20.143], [2.402, 0.899, 18.348], [2.444, 7.94, 18.32], [2.722, 4.498, 18.207], [0.431, 10.123, 15.647], [1.417, 1.432, 15.383], [8.052, 9.166, 15.883], [10.239, 9.589, 21.539], [3.523, 6.351, 17.606], [0.888, 7.837, 21.96], [0.882, 0.841, 21.962], [4.988, 2.59, 21.539], [1.408, 5.718, 13.161], [0.887, 4.337, 21.96], [10.253, 8.14, 17.714], [3.696, 7.84, 21.903], [1.424, 9.624, 17.675], [10.238, 2.59, 21.537], [6.646, 7.532, 16.142], [0.467, 2.058, 13.865], [6.872, 1.381, 14.874], [6.462, 9.588, 20.141], [8.986, 6.092, 19.952], [4.85, 8.39, 16.633], [4.044, 2.778, 14.516], [6.06, 1.692, 11.736], [9.026, 2.572, 10.164], [4.276, 9.394, 14.188], [7.77, 7.608, 11.851], [9.128, 5.404, 12.135], [9.473, 1.936, 13.051], [3.124, 4.12, 14.054]]}, "structure_after_r2SCAN": {"cell_angstrom": [10.5, 10.5, 27.0], "elements": "Si Si O O Si O O Si O Si Si Si O O O O Si Si O O O O Si O O O O O Si O Si O O O O O Si O Si O Si O O O O O O O O O Si O Si Si Si Si O Si O O O O O Si Si O O O O O O Si O O O O O O Hf O O O O O Hf O O Hf O Hf O O Hf O O O Hf Hf O Hf Hf O O Hf O O O O Hf Hf O Hf Hf Hf O O O O Hf O O O O O O O Hf O Hf Hf O O Hf O O O O Hf Hf Hf O Hf O O O Al Be Be O O O Al O", "tags": "100111101110010111010010101001011010100111000111111010001110000100111010112212212112222221111121121222211212222121211112221111112122212121211122111111111", "positions_angstrom": [[2.683, 4.683, 12.63], [10.06, 7.42, 6.134], [2.42, 7.739, 7.273], [3.849, 8.204, 9.626], [4.595, 9.657, 15.751], [0.635, 3.358, 9.384], [6.085, 5.301, 10.018], [6.4, 3.985, 6.681], [6.942, 0.904, 10.804], [4.485, 0.129, 13.099], [8.007, 4.38, 12.178], [7.18, 6.887, 5.828], [9.618, 8.591, 7.186], [6.691, 7.47, 14.123], [2.889, 2.609, 8.197], [0.997, 9.47, 9.91], [1.137, 2.596, 10.769], [7.511, 4.9, 9.376], [6.654, 5.325, 5.738], [8.565, 6.111, 9.624], [2.307, 5.9, 5.477], [6.117, 7.909, 5.098], [5.024, 4.444, 10.97], [0.992, 3.598, 6.671], [4.073, 3.894, 9.82], [8.722, 7.001, 5.268], [10.508, 7.392, 10.941], [6.251, 1.048, 8.245], [8.091, 9.01, 7.551], [3.496, 1.297, 13.653], [3.432, 8.661, 8.123], [1.959, 1.258, 10.369], [5.924, 0.952, 13.124], [0.709, 1.144, 8.118], [6.757, 5.394, 12.53], [4.889, 4.062, 7.25], [9.103, 6.678, 11.077], [2.571, 5.163, 7.951], [4.986, 8.916, 5.722], [2.452, 8.144, 11.759], [1.626, 0.226, 9.115], [0.273, 9.469, 12.544], [0.806, 8.001, 5.23], [0.138, 6.085, 6.895], [6.625, 2.439, 6.1], [8.27, 3.118, 13.132], [8.696, 1.642, 9.057], [3.954, 5.328, 11.822], [10.112, 2.215, 11.338], [8.055, 3.777, 10.542], [3.97, 8.438, 11.225], [2.778, 10.134, 8.116], [0.953, 8.653, 11.324], [1.266, 2.675, 8.006], [3.678, 4.028, 8.317], [6.469, 0.862, 6.62], [5.249, 7.625, 11.851], [6.602, 7.069, 12.568], [5.63, 3.175, 11.752], [7.447, 4.266, 7.88], [7.717, 10.283, 6.564], [4.834, 8.659, 7.329], [3.55, 8.438, 5.036], [7.448, 0.672, 9.316], [1.484, 5.181, 6.726], [7.299, 7.582, 7.314], [1.98, 3.544, 11.704], [7.859, 9.587, 9.042], [0.33, 5.31, 16.654], [5.354, 0.035, 5.695], [4.227, 10.016, 11.627], [2.321, 7.546, 5.658], [5.986, 3.096, 14.906], [3.412, 2.394, 15.909], [4.042, 4.338, 21.838], [6.488, 7.832, 21.885], [8.117, 0.816, 18.21], [6.807, 6.081, 20.073], [7.924, 0.833, 20.353], [3.079, 10.044, 16.154], [4.086, 6.077, 19.877], [10.575, 0.354, 17.972], [2.879, 6.549, 15.87], [9.341, 9.58, 19.876], [7.925, 4.332, 20.359], [9.295, 7.833, 21.834], [4.041, 0.833, 21.828], [2.676, 7.83, 20.355], [6.482, 0.828, 21.878], [9.493, 6.209, 17.701], [5.658, 3.158, 17.634], [8.172, 5.919, 16.156], [9.037, 9.54, 17.755], [8.412, 4.256, 18.139], [9.289, 0.835, 21.83], [5.735, 0.338, 15.867], [1.19, 6.099, 15.044], [10.589, 6.08, 21.462], [8.739, 0.614, 13.837], [2.676, 4.332, 20.359], [5.341, 9.578, 21.457], [6.806, 2.583, 20.071], [1.561, 9.581, 20.075], [6.932, 4.153, 16.584], [8.23, 2.499, 16.13], [6.486, 4.328, 21.889], [10.438, 7.526, 14.711], [9.335, 2.586, 19.877], [5.338, 6.079, 21.465], [2.672, 0.832, 20.358], [4.085, 2.588, 19.878], [9.898, 9.358, 14.34], [7.927, 7.83, 20.359], [3.796, 2.653, 17.821], [1.557, 6.08, 20.068], [0.652, 2.439, 16.612], [5.702, 5.858, 16.812], [7.946, 7.771, 18.112], [9.533, 2.261, 17.732], [9.293, 4.338, 21.835], [4.089, 9.578, 19.872], [1.556, 2.581, 20.068], [2.738, 0.88, 18.275], [2.756, 7.925, 18.247], [3.06, 4.485, 18.132], [0.662, 10.168, 15.581], [1.676, 1.44, 15.279], [8.303, 9.18, 15.827], [10.588, 9.58, 21.464], [3.838, 6.344, 17.533], [1.238, 7.828, 21.885], [1.232, 0.832, 21.886], [5.338, 2.581, 21.464], [1.54, 5.673, 13.144], [1.236, 4.328, 21.885], [10.556, 8.133, 17.652], [4.045, 7.831, 21.827], [1.728, 9.624, 17.637], [10.587, 2.581, 21.462], [6.926, 7.514, 16.081], [0.632, 2.074, 13.82], [7.093, 1.364, 14.856], [6.812, 9.579, 20.065], [9.335, 6.083, 19.876], [5.12, 8.357, 16.57], [4.296, 2.764, 14.421], [6.182, 1.75, 11.739], [9.079, 2.546, 10.146], [4.516, 9.386, 14.134], [7.937, 7.601, 11.77], [9.28, 5.382, 12.074], [9.62, 1.947, 13.043], [3.327, 4.072, 13.958]]}, "run_times": ["melt and quench of 2 cells with the learned potential PET-MAD, 64 runs (153 atoms): 2,022 to 5,559 s each on 4 vCPUs (AMD EPYC, Intel Xeon).", "r²SCAN relaxation, 128 runs (153 atoms): 87 to 717 s each on 16 vCPUs (AMD EPYC, Intel Xeon).", "HSE06 single point, 4 runs (153 atoms): 352 to 826 s each on 16 vCPUs (AMD EPYC, Intel Xeon)."]}